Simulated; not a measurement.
{"formula": "Ba2MgAu3Sn4", "space_group": "P-4m2", "property": "optical response and colour of a metal", "method": {"name": "r²SCAN", "program": "dft", "known_error": "In our tests on 21 metals, its reflectance near 633 nm missed the measured one by 4 percentage points in the median, but by 19 to 28 in copper, TiN and AuAl₂, and in an earlier test by 38 in VN."}, "notes": ["The spectrum is that of independent particles, without local fields or spin–orbit coupling. The free electrons' damping isn't calculated, but taken as 0.1 eV. The transitions between bands are smeared by 0.1 eV, and their lifetimes, which would smooth peaks and dips, are left out.", "A reflectance is a flat surface's at normal incidence, and the colour is that of its mirror reflection in daylight. They and ε are means over polarisations. The film is free-standing and has that mean ε, and the sunlight is AM1.5G. The sphere is far smaller than the wavelength, and a value for a range is a mean over photon energy. The dip is the lowest clear local minimum from 390 to 750 nm, and its place is only rough.", "r²SCAN puts the filled d bands of Au too high, so any transitions from them begin too low, in a true metal by some tenths of an eV.", "The lowest plasmon is taken as the first energy at which ε₁ rises through zero with an ε₂ under 2, or under 5 if that zero is sharp. The strongest peak of energy loss can lie far higher. Over 8 eV ε₁ often grazes zero, so the plasmon can be many eV wide, and another zero could have counted. Its energy hasn't been tested against measurement."], "structure": {"cell": {"a": 4.764, "c": 11.777}, "sites": [["Ba", "2g", 0, 0.5, 0.2516], ["Mg", "1a", 0, 0, 0], ["Au", "1b", 0.5, 0.5, 0], ["Au", "2g", 0, 0.5, 0.6303], ["Sn", "1c", 0.5, 0.5, 0.5], ["Sn", "1d", 0, 0, 0.5], ["Sn", "2g", 0, 0.5, 0.864]], "relaxed_in": "r²SCAN", "starting_structure": "a calculated one from the Alexandria database"}, "values": {"unscreened_plasma_energy_of_free_electrons_eV": 4.25, "least_unscreened_plasma_energy_over_polarisations_eV": 3.0, "polarisation_of_plasmon_and_onset": "across c", "lowest_plasmon_eV": 11.32, "interband_onset_eV": null, "reflectance_percent": {"450 nm": 48, "550 nm": 47, "633 nm": 49, "650 nm": 49}, "permittivity_at_633_nm": {"ε1": 1.1, "ε2": 15}, "dip_in_reflectance": {"wavelength_nm": 480, "reflectance_percent": 45}, "interband_ε2": {"0.5 eV": 60, "0.75 eV": 27, "1 eV": 19, "1.25 eV": 16, "1.5 eV": 13, "2 eV": 14, "3 eV": 12, "5 eV": 5.8}, "colour_CIELAB": {"L*": 74, "a*": 1, "b*": 0, "C*": 1}, "sunlight_absorbed_by_an_opaque_piece_percent": 44, "daylight_through_a_10_nm_film_percent": 31, "width_of_hyperbolic_range_eV": 0.0, "absorption_of_a_small_sphere_in_water_um2_per_um3": {"400 to 700 nm": 18, "700 to 1350 nm": 8.4}, "mean_interband_ε2_from_800_to_2500_nm": 23}, "ground_state": {"method": "r²SCAN", "program": "dft", "energy_above_hull_meV_per_atom": 28, "magnetic_order": "none"}, "notes_on_the_results": {"notes": ["The free electrons' plasma energy is 4.25 eV (4.8 across c and 3.0 along c). The plasmon is given for light polarised across c, where the crystal conducts best. That polarisation's ε₁ first rises through zero at 2.10 eV, but with an ε₂ of 12 that is too damped to count as a plasmon. The lowest zero that is sharp, or has little loss, is the plasmon at 11.32 eV.", "For light polarised across c, the ε₂ of the transitions between bands is already over 1 at 0.3 eV, the lowest energy that is looked at, so no onset is given. A clear window, in which it stays under 1 just above the plasmon, is looked for only where the plasmon lies under 5 eV.", "At 633 nm, by axis, ε is −1.7 + 13i across c and 6.7 + 17i along c. Depending on the polarisation, it reflects 49% across c and 47% along c, a contrast of 3 points by the unrounded values.", "The absorption of a small sphere of it in water has no strong, clear peak between 0.5 and 5 eV, but rises to 86 μm² per μm³ by 5 eV. The sphere's plasmon needs ε₁ near −3.5 and a small ε₂.", "From 1.52 eV to 2.09 eV, ε₁ is negative for one polarisation and positive for another, and that is the widest of several such stretches. But to count as hyperbolic it has to be larger in size than ε₂ in both, and no such range is 0.05 eV wide. Within that stretch it comes nearest at 1.68 eV, where ε is −3.1 + 15i across c and 5.0 + 10i along c."]}, "run_times": {"this_property": ["r²SCAN single point with independent-particle optics (10 atoms, 256 k-points, 128-point k-mesh for the optics, 157 bands, k·p interpolation between the k-points): 1.7 min on 4 vCPUs (AMD EPYC)."]}}